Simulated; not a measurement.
{"series": "XPS shifts: oxygen vacancies in amorphous In–Ga oxide (In:Ga = 1:1)", "what_changes": "the site", "about": "These values are gathered from the members' own records, and the series may have further members that aren't given here. A pair of members is compared in the methods that have both. The methods disagree on it if two put it in opposite orders, each by more than any stated margin, and it's otherwise too close to tell if one is within that margin. Signs are counted likewise. A percentage is null where the mean size is within the margin. Agreement between methods doesn't show that they're right.", "quantities": [{"quantity": "the change from the perfect film in the mean initial-state shift of the O within 4 Å of the defect at charge 0, in eV", "methods_and_checks": ["Plane-wave PAW DFT in VASP 6.6.1, with the potentials In_d, Ga_d_GW, Zn, O and H, at 450 eV, in a periodic amorphous cell of about 72 metal atoms, made self-consistent at the one k-point (¼, ¼, ¼). Each run begins with a rough one in PBEsol, which in a charged cell gives a BRMIX warning, as it starts from neutral atoms. Every run is a single point at a structure that r²SCAN relaxed in our DFT code, in a cell that a learned potential had quenched. A defect's structure is a minimum from a search about one site. It needn't be the lowest there, nor its charge the stable one. The cell has one defect for about 100 O, and a uniform background cancels any charge. Its O are matched to the perfect film's by the least movement, which also names any vacant site, and a distance from the defect is from the nearest of that site and its H. r²SCAN and LAK are meta-GGAs, and HSE06 is a screened hybrid. A shift is a core electron's binding energy, as XPS sees it, less its element's mean in the perfect cell. An initial-state shift has no hole, and is that of the depth of r²SCAN's 1s level, for the metals too. A shift with the hole comes from the cost in total energy of taking an electron from one atom's O 1s, In 3d, Ga 2p or Zn 2p shell and out of the cell, while the valence electrons relax, without spin, and the atoms and the other core electrons are held. That cost less the 1s level's depth is set against its mean over eight O, or two atoms of that metal, drawn at random from the perfect cell, and the difference is added to the initial-state shift. A defect's cell is aligned with the perfect one on the levels of the half of the atoms that lie furthest from the defect. The atoms described are any hydroxyl's O, the nearest metal to any H on metal and, where electrons are trapped, the nearby metal or pair of metals whose spheres gain most s electrons in r²SCAN. Beside an H, those must also match the metals that hold the electrons in our DFT code. If that leaves no O or no metal, the most changed one is added, which is that within 4 Å whose 1s level the defect moves most, up or down. In, Ga and Zn count as bonded to O within 2.65, 2.35 and 2.5 Å, and to H within 2.45, 2.2 and 2.25, and H to O within 1.3. An initial-state shift can have the wrong sign beside a defect: in our first 450 or so defects, r²SCAN's hole added 0.4 to 1.0 eV at a hydroxyl, and took 0.3 to 1.0 eV from a metal with trapped electrons, 0.2 ± 0.1 from a hydride's metal and 0.1 ± 0.2 from an O beside a vacancy. Beside a charged defect that was alone, with no free carriers, the shifts would be roughly 0.2 eV higher for each positive charge and lower for each negative one, which can be 100% of them, and that isn't added. The few drawn atoms leave the zero of the shifts with a hole unsure by about 0.04 eV, or 8% of a shift of 0.5 eV. In five defects' cells, a cutoff of 600 eV or four k-points moved r²SCAN's shifts by at most 0.01 eV, or 2% of their mean size. Between gases, such shifts were within about 5% of those of PySCF with all electrons, though each metal had only two or three gases. No larger cell was tried, and no second code has repeated a film. Against hydroxyls' measured O 1s shifts in eight crystalline hydroxides and oxyhydroxides, r²SCAN's were 14% (0.16 eV) off on average, mostly too small, which passes our bar of 25%. LAK's and HSE06's were 12% off. In amorphous InGaZnO₄, ZnGa₂O₄ and ZnAl₂O₄, seven separations of O 1s from a metal's line, less the same in that metal's own oxide, were 92% (0.23 eV) off in r²SCAN, which misses that bar, though the sources themselves scatter by 0.1 to 0.3 eV. The shifts of metal–metal bonds in GaSe and InSe had the right sign and were 33% too small, but are too few for a test. No shift at a vacancy or a hydride was checked."], "members": [{"member": "cell 1, site 124", "r²SCAN": -0.05}, {"member": "cell 1, site 140"}, {"member": "cell 1, site 163", "r²SCAN": 0.05}, {"member": "cell 1, site 78", "r²SCAN": 0.05}, {"member": "cell 2, site 102", "note": "Its form is shallow in r²SCAN, and may ionise in a larger cell.", "r²SCAN": 0.06}, {"member": "cell 2, site 105", "r²SCAN": 0.0}, {"member": "cell 2, site 133", "r²SCAN": -0.06}, {"member": "cell 2, site 170", "r²SCAN": 0.04}, {"member": "cell 3, site 111", "note": "Its form leaves a lasting rearrangement of the film.", "r²SCAN": -0.07}, {"member": "cell 3, site 133", "r²SCAN": 0.0}, {"member": "cell 3, site 149", "note": "Its form leaves a lasting rearrangement of the film.", "r²SCAN": 0.03}, {"member": "cell 3, site 88", "note": "Its form leaves a lasting rearrangement of the film.", "r²SCAN": -0.05}, {"member": "cell 4, site 108", "r²SCAN": -0.06}, {"member": "cell 4, site 131", "note": "Its form relaxes to another structure in HSE06.", "r²SCAN": 0.08}, {"member": "cell 4, site 163", "r²SCAN": 0.09}, {"member": "cell 4, site 91", "r²SCAN": 0.02}, {"member": "cell 5, site 122"}, {"member": "cell 5, site 125", "note": "Its form leaves a lasting rearrangement of the film.", "r²SCAN": -0.1}, {"member": "cell 5, site 135", "r²SCAN": 0.04}, {"member": "cell 5, site 99"}, {"member": "cell 6, site 109", "r²SCAN": -0.03}, {"member": "cell 6, site 122"}, {"member": "cell 6, site 76"}, {"member": "cell 6, site 79", "r²SCAN": 0.01}, {"member": "cell 7, site 116", "r²SCAN": 0.0}, {"member": "cell 7, site 133", "r²SCAN": 0.05}, {"member": "cell 7, site 74", "r²SCAN": 0.02}, {"member": "cell 7, site 87", "r²SCAN": -0.03}, {"member": "cell 8, site 135"}, {"member": "cell 8, site 169", "r²SCAN": -0.01}, {"member": "cell 8, site 73", "r²SCAN": 0.05}, {"member": "cell 8, site 88", "r²SCAN": 0.02}]}, {"quantity": "the change from the perfect film in the number of the cell's O with an initial-state shift of over +0.8 eV at charge 0", "methods_and_checks": ["Plane-wave PAW DFT in VASP 6.6.1, with the potentials In_d, Ga_d_GW, Zn, O and H, at 450 eV, in a periodic amorphous cell of about 72 metal atoms, made self-consistent at the one k-point (¼, ¼, ¼). Each run begins with a rough one in PBEsol, which in a charged cell gives a BRMIX warning, as it starts from neutral atoms. Every run is a single point at a structure that r²SCAN relaxed in our DFT code, in a cell that a learned potential had quenched. A defect's structure is a minimum from a search about one site. It needn't be the lowest there, nor its charge the stable one. The cell has one defect for about 100 O, and a uniform background cancels any charge. Its O are matched to the perfect film's by the least movement, which also names any vacant site, and a distance from the defect is from the nearest of that site and its H. r²SCAN and LAK are meta-GGAs, and HSE06 is a screened hybrid. A shift is a core electron's binding energy, as XPS sees it, less its element's mean in the perfect cell. An initial-state shift has no hole, and is that of the depth of r²SCAN's 1s level, for the metals too. A shift with the hole comes from the cost in total energy of taking an electron from one atom's O 1s, In 3d, Ga 2p or Zn 2p shell and out of the cell, while the valence electrons relax, without spin, and the atoms and the other core electrons are held. That cost less the 1s level's depth is set against its mean over eight O, or two atoms of that metal, drawn at random from the perfect cell, and the difference is added to the initial-state shift. A defect's cell is aligned with the perfect one on the levels of the half of the atoms that lie furthest from the defect. The atoms described are any hydroxyl's O, the nearest metal to any H on metal and, where electrons are trapped, the nearby metal or pair of metals whose spheres gain most s electrons in r²SCAN. Beside an H, those must also match the metals that hold the electrons in our DFT code. If that leaves no O or no metal, the most changed one is added, which is that within 4 Å whose 1s level the defect moves most, up or down. In, Ga and Zn count as bonded to O within 2.65, 2.35 and 2.5 Å, and to H within 2.45, 2.2 and 2.25, and H to O within 1.3. An initial-state shift can have the wrong sign beside a defect: in our first 450 or so defects, r²SCAN's hole added 0.4 to 1.0 eV at a hydroxyl, and took 0.3 to 1.0 eV from a metal with trapped electrons, 0.2 ± 0.1 from a hydride's metal and 0.1 ± 0.2 from an O beside a vacancy. Beside a charged defect that was alone, with no free carriers, the shifts would be roughly 0.2 eV higher for each positive charge and lower for each negative one, which can be 100% of them, and that isn't added. The few drawn atoms leave the zero of the shifts with a hole unsure by about 0.04 eV, or 8% of a shift of 0.5 eV. In five defects' cells, a cutoff of 600 eV or four k-points moved r²SCAN's shifts by at most 0.01 eV, or 2% of their mean size. Between gases, such shifts were within about 5% of those of PySCF with all electrons, though each metal had only two or three gases. No larger cell was tried, and no second code has repeated a film. Against hydroxyls' measured O 1s shifts in eight crystalline hydroxides and oxyhydroxides, r²SCAN's were 14% (0.16 eV) off on average, mostly too small, which passes our bar of 25%. LAK's and HSE06's were 12% off. In amorphous InGaZnO₄, ZnGa₂O₄ and ZnAl₂O₄, seven separations of O 1s from a metal's line, less the same in that metal's own oxide, were 92% (0.23 eV) off in r²SCAN, which misses that bar, though the sources themselves scatter by 0.1 to 0.3 eV. The shifts of metal–metal bonds in GaSe and InSe had the right sign and were 33% too small, but are too few for a test. No shift at a vacancy or a hydride was checked."], "members": [{"member": "cell 1, site 124", "r²SCAN": 0.0}, {"member": "cell 1, site 140", "r²SCAN": 1.0}, {"member": "cell 1, site 163", "r²SCAN": 0.0}, {"member": "cell 1, site 78", "r²SCAN": 0.0}, {"member": "cell 2, site 102", "note": "Its form is shallow in r²SCAN, and may ionise in a larger cell.", "r²SCAN": 0.0}, {"member": "cell 2, site 105", "r²SCAN": 0.0}, {"member": "cell 2, site 133", "r²SCAN": -1.0}, {"member": "cell 2, site 170", "r²SCAN": 0.0}, {"member": "cell 3, site 111", "note": "Its form leaves a lasting rearrangement of the film.", "r²SCAN": 1.0}, {"member": "cell 3, site 133", "r²SCAN": 1.0}, {"member": "cell 3, site 149", "note": "Its form leaves a lasting rearrangement of the film.", "r²SCAN": -1.0}, {"member": "cell 3, site 88", "note": "Its form leaves a lasting rearrangement of the film.", "r²SCAN": -1.0}, {"member": "cell 4, site 108", "r²SCAN": -1.0}, {"member": "cell 4, site 131", "note": "Its form relaxes to another structure in HSE06.", "r²SCAN": 0.0}, {"member": "cell 4, site 163", "r²SCAN": 1.0}, {"member": "cell 4, site 91", "r²SCAN": 1.0}, {"member": "cell 5, site 122", "r²SCAN": 1.0}, {"member": "cell 5, site 125", "note": "Its form leaves a lasting rearrangement of the film.", "r²SCAN": 0.0}, {"member": "cell 5, site 135", "r²SCAN": 0.0}, {"member": "cell 5, site 99", "r²SCAN": -1.0}, {"member": "cell 6, site 109", "r²SCAN": 0.0}, {"member": "cell 6, site 122", "r²SCAN": 0.0}, {"member": "cell 6, site 76", "r²SCAN": 1.0}, {"member": "cell 6, site 79", "r²SCAN": 0.0}, {"member": "cell 7, site 116", "r²SCAN": -1.0}, {"member": "cell 7, site 133", "r²SCAN": 0.0}, {"member": "cell 7, site 74", "r²SCAN": -1.0}, {"member": "cell 7, site 87", "r²SCAN": -1.0}, {"member": "cell 8, site 135", "r²SCAN": 0.0}, {"member": "cell 8, site 169", "r²SCAN": -1.0}, {"member": "cell 8, site 73", "r²SCAN": -1.0}, {"member": "cell 8, site 88", "r²SCAN": 0.0}]}, {"quantity": "the change from the perfect film in the mean initial-state shift of the O within 4 Å of the defect at charge +2, in eV", "methods_and_checks": ["Plane-wave PAW DFT in VASP 6.6.1, with the potentials In_d, Ga_d_GW, Zn, O and H, at 450 eV, in a periodic amorphous cell of about 72 metal atoms, made self-consistent at the one k-point (¼, ¼, ¼). Each run begins with a rough one in PBEsol, which in a charged cell gives a BRMIX warning, as it starts from neutral atoms. Every run is a single point at a structure that r²SCAN relaxed in our DFT code, in a cell that a learned potential had quenched. A defect's structure is a minimum from a search about one site. It needn't be the lowest there, nor its charge the stable one. The cell has one defect for about 100 O, and a uniform background cancels any charge. Its O are matched to the perfect film's by the least movement, which also names any vacant site, and a distance from the defect is from the nearest of that site and its H. r²SCAN and LAK are meta-GGAs, and HSE06 is a screened hybrid. A shift is a core electron's binding energy, as XPS sees it, less its element's mean in the perfect cell. An initial-state shift has no hole, and is that of the depth of r²SCAN's 1s level, for the metals too. A shift with the hole comes from the cost in total energy of taking an electron from one atom's O 1s, In 3d, Ga 2p or Zn 2p shell and out of the cell, while the valence electrons relax, without spin, and the atoms and the other core electrons are held. That cost less the 1s level's depth is set against its mean over eight O, or two atoms of that metal, drawn at random from the perfect cell, and the difference is added to the initial-state shift. A defect's cell is aligned with the perfect one on the levels of the half of the atoms that lie furthest from the defect. The atoms described are any hydroxyl's O, the nearest metal to any H on metal and, where electrons are trapped, the nearby metal or pair of metals whose spheres gain most s electrons in r²SCAN. Beside an H, those must also match the metals that hold the electrons in our DFT code. If that leaves no O or no metal, the most changed one is added, which is that within 4 Å whose 1s level the defect moves most, up or down. In, Ga and Zn count as bonded to O within 2.65, 2.35 and 2.5 Å, and to H within 2.45, 2.2 and 2.25, and H to O within 1.3. An initial-state shift can have the wrong sign beside a defect: in our first 450 or so defects, r²SCAN's hole added 0.4 to 1.0 eV at a hydroxyl, and took 0.3 to 1.0 eV from a metal with trapped electrons, 0.2 ± 0.1 from a hydride's metal and 0.1 ± 0.2 from an O beside a vacancy. Beside a charged defect that was alone, with no free carriers, the shifts would be roughly 0.2 eV higher for each positive charge and lower for each negative one, which can be 100% of them, and that isn't added. The few drawn atoms leave the zero of the shifts with a hole unsure by about 0.04 eV, or 8% of a shift of 0.5 eV. In five defects' cells, a cutoff of 600 eV or four k-points moved r²SCAN's shifts by at most 0.01 eV, or 2% of their mean size. Between gases, such shifts were within about 5% of those of PySCF with all electrons, though each metal had only two or three gases. No larger cell was tried, and no second code has repeated a film. Against hydroxyls' measured O 1s shifts in eight crystalline hydroxides and oxyhydroxides, r²SCAN's were 14% (0.16 eV) off on average, mostly too small, which passes our bar of 25%. LAK's and HSE06's were 12% off. In amorphous InGaZnO₄, ZnGa₂O₄ and ZnAl₂O₄, seven separations of O 1s from a metal's line, less the same in that metal's own oxide, were 92% (0.23 eV) off in r²SCAN, which misses that bar, though the sources themselves scatter by 0.1 to 0.3 eV. The shifts of metal–metal bonds in GaSe and InSe had the right sign and were 33% too small, but are too few for a test. No shift at a vacancy or a hydride was checked."], "members": [{"member": "cell 1, site 124", "note": "Its form leaves a lasting rearrangement of the film. Its form lies over another that a wider search found at its site.", "r²SCAN": -0.04}, {"member": "cell 1, site 124, from a later search", "note": "Its form leaves a lasting rearrangement of the film. Its form lies over another that a wider search found at its site.", "r²SCAN": -0.07}, {"member": "cell 1, site 140", "note": "Its form leaves a lasting rearrangement of the film.", "r²SCAN": -0.02}, {"member": "cell 1, site 163", "note": "Its form lies over another that a wider search found at its site.", "r²SCAN": -0.09}, {"member": "cell 1, site 163, from a later search", "note": "Its form leaves a lasting rearrangement of the film. Its form lies over another that a wider search found at its site."}, {"member": "cell 1, site 78", "note": "Its form leaves a lasting rearrangement of the film.", "r²SCAN": 0.01}, {"member": "cell 2, site 102", "r²SCAN": 0.21}, {"member": "cell 2, site 105", "r²SCAN": 0.2}, {"member": "cell 2, site 133", "note": "Its form lies over another that a wider search found at its site.", "r²SCAN": 0.33}, {"member": "cell 2, site 170", "note": "Its form leaves a lasting rearrangement of the film."}, {"member": "cell 3, site 111", "note": "Its form leaves a lasting rearrangement of the film.", "r²SCAN": 0.04}, {"member": "cell 3, site 133", "r²SCAN": 0.32}, {"member": "cell 3, site 149", "note": "Its form lies over another that a wider search found at its site.", "r²SCAN": 0.09}, {"member": "cell 3, site 149, from a later search", "r²SCAN": -0.02}, {"member": "cell 3, site 88", "note": "Its form leaves a lasting rearrangement of the film. Its form lies over another that a wider search found at its site.", "r²SCAN": 0.2}, {"member": "cell 4, site 108", "r²SCAN": -0.03}, {"member": "cell 4, site 131", "note": "Its form leaves a lasting rearrangement of the film.", "r²SCAN": -0.1}, {"member": "cell 4, site 163"}, {"member": "cell 4, site 91", "r²SCAN": 0.03}, {"member": "cell 5, site 122"}, {"member": "cell 5, site 125", "note": "Its form leaves a lasting rearrangement of the film.", "r²SCAN": 0.02}, {"member": "cell 5, site 135"}, {"member": "cell 5, site 99", "note": "Its form lies over another that a wider search found at its site."}, {"member": "cell 5, site 99, from a later search", "r²SCAN": 0.39}, {"member": "cell 6, site 109", "note": "Its form leaves a lasting rearrangement of the film.", "r²SCAN": 0.2}, {"member": "cell 6, site 122", "note": "Its form leaves a lasting rearrangement of the film.", "r²SCAN": 0.21}, {"member": "cell 6, site 76", "r²SCAN": 0.45}, {"member": "cell 6, site 79"}, {"member": "cell 7, site 116"}, {"member": "cell 7, site 133", "r²SCAN": 0.36}, {"member": "cell 7, site 74", "note": "Its form relaxes to another structure in HSE06.", "r²SCAN": 0.2}, {"member": "cell 7, site 87", "note": "Its form lies over another that a wider search found at its site.", "r²SCAN": 0.32}, {"member": "cell 8, site 135", "r²SCAN": 0.07}, {"member": "cell 8, site 169", "note": "Its form lies over another that a wider search found at its site."}, {"member": "cell 8, site 73", "note": "Its form lies over another that a wider search found at its site.", "r²SCAN": 0.13}, {"member": "cell 8, site 73, from a later search", "note": "Its form lies over another that a wider search found at its site."}, {"member": "cell 8, site 88", "r²SCAN": 0.27}]}, {"quantity": "the change from the perfect film in the number of the cell's O with an initial-state shift of over +0.8 eV at charge +2", "methods_and_checks": ["Plane-wave PAW DFT in VASP 6.6.1, with the potentials In_d, Ga_d_GW, Zn, O and H, at 450 eV, in a periodic amorphous cell of about 72 metal atoms, made self-consistent at the one k-point (¼, ¼, ¼). Each run begins with a rough one in PBEsol, which in a charged cell gives a BRMIX warning, as it starts from neutral atoms. Every run is a single point at a structure that r²SCAN relaxed in our DFT code, in a cell that a learned potential had quenched. A defect's structure is a minimum from a search about one site. It needn't be the lowest there, nor its charge the stable one. The cell has one defect for about 100 O, and a uniform background cancels any charge. Its O are matched to the perfect film's by the least movement, which also names any vacant site, and a distance from the defect is from the nearest of that site and its H. r²SCAN and LAK are meta-GGAs, and HSE06 is a screened hybrid. A shift is a core electron's binding energy, as XPS sees it, less its element's mean in the perfect cell. An initial-state shift has no hole, and is that of the depth of r²SCAN's 1s level, for the metals too. A shift with the hole comes from the cost in total energy of taking an electron from one atom's O 1s, In 3d, Ga 2p or Zn 2p shell and out of the cell, while the valence electrons relax, without spin, and the atoms and the other core electrons are held. That cost less the 1s level's depth is set against its mean over eight O, or two atoms of that metal, drawn at random from the perfect cell, and the difference is added to the initial-state shift. A defect's cell is aligned with the perfect one on the levels of the half of the atoms that lie furthest from the defect. The atoms described are any hydroxyl's O, the nearest metal to any H on metal and, where electrons are trapped, the nearby metal or pair of metals whose spheres gain most s electrons in r²SCAN. Beside an H, those must also match the metals that hold the electrons in our DFT code. If that leaves no O or no metal, the most changed one is added, which is that within 4 Å whose 1s level the defect moves most, up or down. In, Ga and Zn count as bonded to O within 2.65, 2.35 and 2.5 Å, and to H within 2.45, 2.2 and 2.25, and H to O within 1.3. An initial-state shift can have the wrong sign beside a defect: in our first 450 or so defects, r²SCAN's hole added 0.4 to 1.0 eV at a hydroxyl, and took 0.3 to 1.0 eV from a metal with trapped electrons, 0.2 ± 0.1 from a hydride's metal and 0.1 ± 0.2 from an O beside a vacancy. Beside a charged defect that was alone, with no free carriers, the shifts would be roughly 0.2 eV higher for each positive charge and lower for each negative one, which can be 100% of them, and that isn't added. The few drawn atoms leave the zero of the shifts with a hole unsure by about 0.04 eV, or 8% of a shift of 0.5 eV. In five defects' cells, a cutoff of 600 eV or four k-points moved r²SCAN's shifts by at most 0.01 eV, or 2% of their mean size. Between gases, such shifts were within about 5% of those of PySCF with all electrons, though each metal had only two or three gases. No larger cell was tried, and no second code has repeated a film. Against hydroxyls' measured O 1s shifts in eight crystalline hydroxides and oxyhydroxides, r²SCAN's were 14% (0.16 eV) off on average, mostly too small, which passes our bar of 25%. LAK's and HSE06's were 12% off. In amorphous InGaZnO₄, ZnGa₂O₄ and ZnAl₂O₄, seven separations of O 1s from a metal's line, less the same in that metal's own oxide, were 92% (0.23 eV) off in r²SCAN, which misses that bar, though the sources themselves scatter by 0.1 to 0.3 eV. The shifts of metal–metal bonds in GaSe and InSe had the right sign and were 33% too small, but are too few for a test. No shift at a vacancy or a hydride was checked."], "members": [{"member": "cell 1, site 124", "note": "Its form leaves a lasting rearrangement of the film. Its form lies over another that a wider search found at its site.", "r²SCAN": 0.0}, {"member": "cell 1, site 124, from a later search", "note": "Its form leaves a lasting rearrangement of the film. Its form lies over another that a wider search found at its site.", "r²SCAN": 0.0}, {"member": "cell 1, site 140", "note": "Its form leaves a lasting rearrangement of the film.", "r²SCAN": 1.0}, {"member": "cell 1, site 163", "note": "Its form lies over another that a wider search found at its site.", "r²SCAN": 0.0}, {"member": "cell 1, site 163, from a later search", "note": "Its form leaves a lasting rearrangement of the film. Its form lies over another that a wider search found at its site.", "r²SCAN": 1.0}, {"member": "cell 1, site 78", "note": "Its form leaves a lasting rearrangement of the film.", "r²SCAN": -1.0}, {"member": "cell 2, site 102", "r²SCAN": 1.0}, {"member": "cell 2, site 105", "r²SCAN": 2.0}, {"member": "cell 2, site 133", "note": "Its form lies over another that a wider search found at its site.", "r²SCAN": 2.0}, {"r²SCAN": 2.0}, {"member": "cell 2, site 170", "note": "Its form leaves a lasting rearrangement of the film.", "r²SCAN": 0.0}, {"member": "cell 3, site 111", "note": "Its form leaves a lasting rearrangement of the film.", "r²SCAN": 0.0}, {"member": "cell 3, site 133", "r²SCAN": 1.0}, {"member": "cell 3, site 149", "note": "Its form lies over another that a wider search found at its site.", "r²SCAN": -1.0}, {"member": "cell 3, site 149, from a later search", "r²SCAN": 0.0}, {"member": "cell 3, site 88", "note": "Its form leaves a lasting rearrangement of the film. Its form lies over another that a wider search found at its site.", "r²SCAN": -1.0}, {"member": "cell 4, site 108", "r²SCAN": 1.0}, {"member": "cell 4, site 131", "note": "Its form leaves a lasting rearrangement of the film.", "r²SCAN": 2.0}, {"member": "cell 4, site 163", "r²SCAN": 2.0}, {"member": "cell 4, site 91", "r²SCAN": 2.0}, {"member": "cell 5, site 122", "r²SCAN": 3.0}, {"member": "cell 5, site 125", "note": "Its form leaves a lasting rearrangement of the film.", "r²SCAN": 2.0}, {"member": "cell 5, site 135", "r²SCAN": 2.0}, {"member": "cell 5, site 99", "note": "Its form lies over another that a wider search found at its site.", "r²SCAN": 3.0}, {"member": "cell 5, site 99, from a later search", "r²SCAN": 1.0}, {"member": "cell 6, site 109", "note": "Its form leaves a lasting rearrangement of the film.", "r²SCAN": 3.0}, {"member": "cell 6, site 122", "note": "Its form leaves a lasting rearrangement of the film.", "r²SCAN": 0.0}, {"member": "cell 6, site 76", "r²SCAN": 4.0}, {"member": "cell 6, site 79", "r²SCAN": 0.0}, {"member": "cell 7, site 116", "r²SCAN": 3.0}, {"member": "cell 7, site 133", "r²SCAN": 0.0}, {"member": "cell 7, site 74", "note": "Its form relaxes to another structure in HSE06.", "r²SCAN": 1.0}, {"member": "cell 7, site 87", "note": "Its form lies over another that a wider search found at its site.", "r²SCAN": 0.0}, {"member": "cell 8, site 135", "r²SCAN": 1.0}, {"member": "cell 8, site 169", "note": "Its form lies over another that a wider search found at its site.", "r²SCAN": 1.0}, {"member": "cell 8, site 73", "note": "Its form lies over another that a wider search found at its site.", "r²SCAN": 1.0}, {"member": "cell 8, site 73, from a later search", "note": "Its form lies over another that a wider search found at its site.", "r²SCAN": 2.0}, {"member": "cell 8, site 88", "r²SCAN": 0.0}]}, {"quantity": "the Ga 2p shift of the most changed metal within 4 Å at charge +2, with the hole, in eV", "methods_and_checks": ["Plane-wave PAW DFT in VASP 6.6.1, with the potentials In_d, Ga_d_GW, Zn, O and H, at 450 eV, in a periodic amorphous cell of about 72 metal atoms, made self-consistent at the one k-point (¼, ¼, ¼). Each run begins with a rough one in PBEsol, which in a charged cell gives a BRMIX warning, as it starts from neutral atoms. Every run is a single point at a structure that r²SCAN relaxed in our DFT code, in a cell that a learned potential had quenched. A defect's structure is a minimum from a search about one site. It needn't be the lowest there, nor its charge the stable one. The cell has one defect for about 100 O, and a uniform background cancels any charge. Its O are matched to the perfect film's by the least movement, which also names any vacant site, and a distance from the defect is from the nearest of that site and its H. r²SCAN and LAK are meta-GGAs, and HSE06 is a screened hybrid. A shift is a core electron's binding energy, as XPS sees it, less its element's mean in the perfect cell. An initial-state shift has no hole, and is that of the depth of r²SCAN's 1s level, for the metals too. A shift with the hole comes from the cost in total energy of taking an electron from one atom's O 1s, In 3d, Ga 2p or Zn 2p shell and out of the cell, while the valence electrons relax, without spin, and the atoms and the other core electrons are held. That cost less the 1s level's depth is set against its mean over eight O, or two atoms of that metal, drawn at random from the perfect cell, and the difference is added to the initial-state shift. A defect's cell is aligned with the perfect one on the levels of the half of the atoms that lie furthest from the defect. The atoms described are any hydroxyl's O, the nearest metal to any H on metal and, where electrons are trapped, the nearby metal or pair of metals whose spheres gain most s electrons in r²SCAN. Beside an H, those must also match the metals that hold the electrons in our DFT code. If that leaves no O or no metal, the most changed one is added, which is that within 4 Å whose 1s level the defect moves most, up or down. In, Ga and Zn count as bonded to O within 2.65, 2.35 and 2.5 Å, and to H within 2.45, 2.2 and 2.25, and H to O within 1.3. An initial-state shift can have the wrong sign beside a defect: in our first 450 or so defects, r²SCAN's hole added 0.4 to 1.0 eV at a hydroxyl, and took 0.3 to 1.0 eV from a metal with trapped electrons, 0.2 ± 0.1 from a hydride's metal and 0.1 ± 0.2 from an O beside a vacancy. Beside a charged defect that was alone, with no free carriers, the shifts would be roughly 0.2 eV higher for each positive charge and lower for each negative one, which can be 100% of them, and that isn't added. The few drawn atoms leave the zero of the shifts with a hole unsure by about 0.04 eV, or 8% of a shift of 0.5 eV. In five defects' cells, a cutoff of 600 eV or four k-points moved r²SCAN's shifts by at most 0.01 eV, or 2% of their mean size. Between gases, such shifts were within about 5% of those of PySCF with all electrons, though each metal had only two or three gases. No larger cell was tried, and no second code has repeated a film. Against hydroxyls' measured O 1s shifts in eight crystalline hydroxides and oxyhydroxides, r²SCAN's were 14% (0.16 eV) off on average, mostly too small, which passes our bar of 25%. LAK's and HSE06's were 12% off. In amorphous InGaZnO₄, ZnGa₂O₄ and ZnAl₂O₄, seven separations of O 1s from a metal's line, less the same in that metal's own oxide, were 92% (0.23 eV) off in r²SCAN, which misses that bar, though the sources themselves scatter by 0.1 to 0.3 eV. The shifts of metal–metal bonds in GaSe and InSe had the right sign and were 33% too small, but are too few for a test. No shift at a vacancy or a hydride was checked."], "members": [{"member": "cell 1, site 124, Ga 49 (5 O)", "note": "Its form leaves a lasting rearrangement of the film. Its form lies over another that a wider search found at its site.", "r²SCAN": -0.39, "LAK": -0.38, "HSE06": -0.4}, {"member": "cell 1, site 124, from a later search, Ga 49 (5 O)", "note": "Its form leaves a lasting rearrangement of the film. Its form lies over another that a wider search found at its site.", "r²SCAN": -0.4, "LAK": -0.4, "HSE06": -0.41}, {"member": "cell 1, site 163, Ga 46 (5 O)", "note": "Its form lies over another that a wider search found at its site.", "r²SCAN": -0.69, "LAK": -0.7, "HSE06": -0.71}, {"member": "cell 1, site 78, Ga 36 (5 O)", "note": "Its form leaves a lasting rearrangement of the film.", "r²SCAN": -0.06, "LAK": -0.03, "HSE06": -0.05}, {"member": "cell 2, site 105, Ga 42 (4 O)", "r²SCAN": 0.56, "LAK": 0.57, "HSE06": 0.61}, {"member": "cell 3, site 149, Ga 68 (5 O)", "note": "Its form lies over another that a wider search found at its site.", "r²SCAN": 0.49, "LAK": 0.53, "HSE06": 0.53}, {"member": "cell 4, site 108, Ga 64 (4 O)", "r²SCAN": -0.09, "HSE06": -0.1}, {"member": "cell 5, site 99, Ga 41 (5 O)", "note": "Its form lies over another that a wider search found at its site.", "r²SCAN": 0.04, "HSE06": 0.04}, {"member": "cell 6, site 109, Ga 63 (4 O)", "note": "Its form leaves a lasting rearrangement of the film.", "r²SCAN": 0.45, "LAK": 0.39, "HSE06": 0.51}, {"member": "cell 6, site 76, Ga 40 (4 O)", "r²SCAN": 0.76, "LAK": 0.71, "HSE06": 0.81}]}, {"quantity": "the In 3d shift of a metal with a share of the trapped electrons at charge 0, with the hole, in eV", "methods_and_checks": ["Plane-wave PAW DFT in VASP 6.6.1, with the potentials In_d, Ga_d_GW, Zn, O and H, at 450 eV, in a periodic amorphous cell of about 72 metal atoms, made self-consistent at the one k-point (¼, ¼, ¼). Each run begins with a rough one in PBEsol, which in a charged cell gives a BRMIX warning, as it starts from neutral atoms. Every run is a single point at a structure that r²SCAN relaxed in our DFT code, in a cell that a learned potential had quenched. A defect's structure is a minimum from a search about one site. It needn't be the lowest there, nor its charge the stable one. The cell has one defect for about 100 O, and a uniform background cancels any charge. Its O are matched to the perfect film's by the least movement, which also names any vacant site, and a distance from the defect is from the nearest of that site and its H. r²SCAN and LAK are meta-GGAs, and HSE06 is a screened hybrid. A shift is a core electron's binding energy, as XPS sees it, less its element's mean in the perfect cell. An initial-state shift has no hole, and is that of the depth of r²SCAN's 1s level, for the metals too. A shift with the hole comes from the cost in total energy of taking an electron from one atom's O 1s, In 3d, Ga 2p or Zn 2p shell and out of the cell, while the valence electrons relax, without spin, and the atoms and the other core electrons are held. That cost less the 1s level's depth is set against its mean over eight O, or two atoms of that metal, drawn at random from the perfect cell, and the difference is added to the initial-state shift. A defect's cell is aligned with the perfect one on the levels of the half of the atoms that lie furthest from the defect. The atoms described are any hydroxyl's O, the nearest metal to any H on metal and, where electrons are trapped, the nearby metal or pair of metals whose spheres gain most s electrons in r²SCAN. Beside an H, those must also match the metals that hold the electrons in our DFT code. If that leaves no O or no metal, the most changed one is added, which is that within 4 Å whose 1s level the defect moves most, up or down. In, Ga and Zn count as bonded to O within 2.65, 2.35 and 2.5 Å, and to H within 2.45, 2.2 and 2.25, and H to O within 1.3. An initial-state shift can have the wrong sign beside a defect: in our first 450 or so defects, r²SCAN's hole added 0.4 to 1.0 eV at a hydroxyl, and took 0.3 to 1.0 eV from a metal with trapped electrons, 0.2 ± 0.1 from a hydride's metal and 0.1 ± 0.2 from an O beside a vacancy. Beside a charged defect that was alone, with no free carriers, the shifts would be roughly 0.2 eV higher for each positive charge and lower for each negative one, which can be 100% of them, and that isn't added. The few drawn atoms leave the zero of the shifts with a hole unsure by about 0.04 eV, or 8% of a shift of 0.5 eV. In five defects' cells, a cutoff of 600 eV or four k-points moved r²SCAN's shifts by at most 0.01 eV, or 2% of their mean size. Between gases, such shifts were within about 5% of those of PySCF with all electrons, though each metal had only two or three gases. No larger cell was tried, and no second code has repeated a film. Against hydroxyls' measured O 1s shifts in eight crystalline hydroxides and oxyhydroxides, r²SCAN's were 14% (0.16 eV) off on average, mostly too small, which passes our bar of 25%. LAK's and HSE06's were 12% off. In amorphous InGaZnO₄, ZnGa₂O₄ and ZnAl₂O₄, seven separations of O 1s from a metal's line, less the same in that metal's own oxide, were 92% (0.23 eV) off in r²SCAN, which misses that bar, though the sources themselves scatter by 0.1 to 0.3 eV. The shifts of metal–metal bonds in GaSe and InSe had the right sign and were 33% too small, but are too few for a test. No shift at a vacancy or a hydride was checked."], "members": [{"member": "cell 1, site 124, In 17 (4 O)", "r²SCAN": -0.03, "LAK": -0.08, "HSE06": -0.05}, {"member": "cell 1, site 124, In 29 (3 O)", "LAK": -0.43, "HSE06": -0.51}, {"r²SCAN": -0.42, "LAK": -0.42, "HSE06": -0.51}, {"member": "cell 1, site 78, In 0 (5 O)", "r²SCAN": -0.13, "LAK": -0.1}, {"member": "cell 1, site 78, In 6 (4 O)", "LAK": -0.2, "HSE06": -0.2}, {"member": "cell 2, site 102, In 25 (5 O)", "note": "Its form is shallow in r²SCAN, and may ionise in a larger cell.", "r²SCAN": -0.82, "LAK": -0.87, "HSE06": -0.96}, {"member": "cell 2, site 105, In 4 (4 O)", "r²SCAN": -0.49, "LAK": -0.51, "HSE06": -0.56}, {"member": "cell 2, site 170, In 11 (3 O)", "r²SCAN": -0.01, "LAK": -0.01, "HSE06": -0.05}, {"r²SCAN": -0.38, "LAK": -0.4, "HSE06": -0.43}, {"r²SCAN": -0.56, "LAK": -0.61, "HSE06": -0.61}, {"member": "cell 3, site 149, In 19 (4 O)", "note": "Its form leaves a lasting rearrangement of the film.", "r²SCAN": -0.42, "LAK": -0.43}, {"member": "cell 3, site 88, In 2 (4 O)", "note": "Its form leaves a lasting rearrangement of the film.", "r²SCAN": -0.45, "HSE06": -0.48}, {"member": "cell 3, site 88, In 8 (4 O)", "note": "Its form leaves a lasting rearrangement of the film.", "r²SCAN": -0.7, "LAK": -0.71, "HSE06": -0.76}, {"member": "cell 4, site 131, In 29 (4 O)", "note": "Its form relaxes to another structure in HSE06.", "r²SCAN": -0.03, "LAK": -0.03, "HSE06": -0.06}, {"member": "cell 4, site 163, In 2 (4 O)"}, {"member": "cell 4, site 163, In 4 (4 O)", "r²SCAN": -0.3, "LAK": -0.32, "HSE06": -0.34}, {"member": "cell 4, site 91, In 15 (4 O)", "r²SCAN": -0.34, "LAK": -0.32, "HSE06": -0.38}, {"r²SCAN": -0.54, "LAK": -0.5, "HSE06": -0.62}, {"member": "cell 5, site 125, In 5 (3 O)", "note": "Its form leaves a lasting rearrangement of the film.", "r²SCAN": -0.07, "LAK": -0.09, "HSE06": -0.05}, {"r²SCAN": -0.32, "LAK": -0.33, "HSE06": -0.38}, {"r²SCAN": -0.62, "LAK": -0.58, "HSE06": -0.72}, {"member": "cell 6, site 76, In 27 (3 O)"}, {"member": "cell 6, site 79, In 15 (4 O)", "r²SCAN": -0.27, "LAK": -0.25, "HSE06": -0.3}, {"member": "cell 6, site 79, In 8 (4 O)", "r²SCAN": -0.09, "HSE06": -0.09}, {"r²SCAN": -0.81, "LAK": -0.82, "HSE06": -0.92}, {"member": "cell 7, site 74, In 21 (5 O)", "r²SCAN": -0.39, "LAK": -0.42, "HSE06": -0.45}, {"member": "cell 7, site 87, In 10 (4 O)", "r²SCAN": -0.02, "LAK": -0.01, "HSE06": -0.06}, {"r²SCAN": -0.38, "LAK": -0.42, "HSE06": -0.42}, {"member": "cell 8, site 73, In 16 (4 O)"}, {"member": "cell 8, site 88, In 22 (4 O)", "r²SCAN": -0.34, "LAK": -0.36, "HSE06": -0.38}]}, {"quantity": "the O 1s shift of the most changed O within 4 Å at charge +2, with the hole, in eV", "methods_and_checks": ["Plane-wave PAW DFT in VASP 6.6.1, with the potentials In_d, Ga_d_GW, Zn, O and H, at 450 eV, in a periodic amorphous cell of about 72 metal atoms, made self-consistent at the one k-point (¼, ¼, ¼). Each run begins with a rough one in PBEsol, which in a charged cell gives a BRMIX warning, as it starts from neutral atoms. Every run is a single point at a structure that r²SCAN relaxed in our DFT code, in a cell that a learned potential had quenched. A defect's structure is a minimum from a search about one site. It needn't be the lowest there, nor its charge the stable one. The cell has one defect for about 100 O, and a uniform background cancels any charge. Its O are matched to the perfect film's by the least movement, which also names any vacant site, and a distance from the defect is from the nearest of that site and its H. r²SCAN and LAK are meta-GGAs, and HSE06 is a screened hybrid. A shift is a core electron's binding energy, as XPS sees it, less its element's mean in the perfect cell. An initial-state shift has no hole, and is that of the depth of r²SCAN's 1s level, for the metals too. A shift with the hole comes from the cost in total energy of taking an electron from one atom's O 1s, In 3d, Ga 2p or Zn 2p shell and out of the cell, while the valence electrons relax, without spin, and the atoms and the other core electrons are held. That cost less the 1s level's depth is set against its mean over eight O, or two atoms of that metal, drawn at random from the perfect cell, and the difference is added to the initial-state shift. A defect's cell is aligned with the perfect one on the levels of the half of the atoms that lie furthest from the defect. The atoms described are any hydroxyl's O, the nearest metal to any H on metal and, where electrons are trapped, the nearby metal or pair of metals whose spheres gain most s electrons in r²SCAN. Beside an H, those must also match the metals that hold the electrons in our DFT code. If that leaves no O or no metal, the most changed one is added, which is that within 4 Å whose 1s level the defect moves most, up or down. In, Ga and Zn count as bonded to O within 2.65, 2.35 and 2.5 Å, and to H within 2.45, 2.2 and 2.25, and H to O within 1.3. An initial-state shift can have the wrong sign beside a defect: in our first 450 or so defects, r²SCAN's hole added 0.4 to 1.0 eV at a hydroxyl, and took 0.3 to 1.0 eV from a metal with trapped electrons, 0.2 ± 0.1 from a hydride's metal and 0.1 ± 0.2 from an O beside a vacancy. Beside a charged defect that was alone, with no free carriers, the shifts would be roughly 0.2 eV higher for each positive charge and lower for each negative one, which can be 100% of them, and that isn't added. The few drawn atoms leave the zero of the shifts with a hole unsure by about 0.04 eV, or 8% of a shift of 0.5 eV. In five defects' cells, a cutoff of 600 eV or four k-points moved r²SCAN's shifts by at most 0.01 eV, or 2% of their mean size. Between gases, such shifts were within about 5% of those of PySCF with all electrons, though each metal had only two or three gases. No larger cell was tried, and no second code has repeated a film. Against hydroxyls' measured O 1s shifts in eight crystalline hydroxides and oxyhydroxides, r²SCAN's were 14% (0.16 eV) off on average, mostly too small, which passes our bar of 25%. LAK's and HSE06's were 12% off. In amorphous InGaZnO₄, ZnGa₂O₄ and ZnAl₂O₄, seven separations of O 1s from a metal's line, less the same in that metal's own oxide, were 92% (0.23 eV) off in r²SCAN, which misses that bar, though the sources themselves scatter by 0.1 to 0.3 eV. The shifts of metal–metal bonds in GaSe and InSe had the right sign and were 33% too small, but are too few for a test. No shift at a vacancy or a hydride was checked."], "members": [{"member": "cell 1, site 124, O 174 (InGa2)", "note": "Its form leaves a lasting rearrangement of the film. Its form lies over another that a wider search found at its site.", "r²SCAN": -0.01, "LAK": 0.02, "HSE06": -0.02}, {"member": "cell 1, site 124, from a later search, O 174 (InGa2)", "note": "Its form leaves a lasting rearrangement of the film. Its form lies over another that a wider search found at its site.", "r²SCAN": -0.02, "LAK": 0.01, "HSE06": -0.03}, {"note": "Its form leaves a lasting rearrangement of the film.", "r²SCAN": -0.83, "LAK": -0.83, "HSE06": -0.86}, {"member": "cell 1, site 163, O 88 (InGa2)", "note": "Its form lies over another that a wider search found at its site.", "r²SCAN": 0.55, "LAK": 0.57, "HSE06": 0.55}, {"member": "cell 1, site 163, from a later search, O 100 (In2Ga)", "note": "Its form leaves a lasting rearrangement of the film. Its form lies over another that a wider search found at its site.", "LAK": 0.27, "HSE06": 0.25}, {"member": "cell 1, site 78, O 113 (In2Ga2)", "note": "Its form leaves a lasting rearrangement of the film.", "r²SCAN": 0.84, "LAK": 0.87, "HSE06": 0.87}, {"member": "cell 2, site 102, O 121 (In3)", "r²SCAN": -0.17}, {"r²SCAN": 0.48, "LAK": 0.49, "HSE06": 0.49}, {"note": "Its form lies over another that a wider search found at its site.", "r²SCAN": 0.92, "LAK": 0.95, "HSE06": 0.98}, {"member": "cell 2, site 170, O 89 (In2Ga)", "note": "Its form leaves a lasting rearrangement of the film.", "r²SCAN": 0.49}, {"note": "Its form leaves a lasting rearrangement of the film.", "r²SCAN": 0.07, "LAK": 0.08, "HSE06": 0.09}, {"r²SCAN": 1.06, "LAK": 1.09, "HSE06": 1.11}, {"member": "cell 3, site 149, O 157 (InGa2)", "note": "Its form lies over another that a wider search found at its site.", "LAK": 0.49}, {"member": "cell 3, site 149, from a later search, O 178 (In2Ga)", "r²SCAN": 0.41, "LAK": 0.44, "HSE06": 0.43}, {"member": "cell 3, site 88, O 178 (In4)", "note": "Its form leaves a lasting rearrangement of the film. Its form lies over another that a wider search found at its site.", "r²SCAN": 0.41, "LAK": 0.43, "HSE06": 0.43}, {"member": "cell 4, site 108, O 79 (In3Ga)", "HSE06": 0.54}, {"member": "cell 4, site 131, O 114 (InGa2)", "note": "Its form leaves a lasting rearrangement of the film.", "r²SCAN": -0.61, "LAK": -0.62, "HSE06": -0.64}, {"member": "cell 4, site 163, O 125 (InGa2)", "r²SCAN": -0.4, "LAK": -0.43, "HSE06": -0.42}, {"member": "cell 4, site 91, O 157 (In2Ga2)", "r²SCAN": 0.93, "LAK": 0.95, "HSE06": 0.97}, {"r²SCAN": 1.12, "LAK": 1.14, "HSE06": 1.15}, {"member": "cell 5, site 125, O 153 (In2Ga)", "note": "Its form leaves a lasting rearrangement of the film.", "r²SCAN": 0.03, "LAK": 0.03, "HSE06": 0.05}, {"r²SCAN": 0.6, "LAK": 0.63, "HSE06": 0.64}, {"member": "cell 5, site 99, O 150 (In2Ga)", "note": "Its form lies over another that a wider search found at its site."}, {"member": "cell 5, site 99, from a later search, O 123 (In3Ga)", "r²SCAN": 0.75, "LAK": 0.75, "HSE06": 0.8}, {"member": "cell 6, site 109, O 162 (In2Ga2)", "note": "Its form leaves a lasting rearrangement of the film.", "r²SCAN": 1.06, "LAK": 1.03, "HSE06": 1.1}, {"note": "Its form leaves a lasting rearrangement of the film.", "r²SCAN": 0.05, "LAK": 0.04, "HSE06": 0.06}, {"member": "cell 6, site 76, O 96 (InGa2)", "r²SCAN": 1.23, "LAK": 1.26, "HSE06": 1.28}, {"member": "cell 6, site 79, O 117 (In2Ga)", "r²SCAN": 0.57, "LAK": 0.58, "HSE06": 0.62}, {"r²SCAN": -0.1, "LAK": -0.1, "HSE06": -0.09}, {"member": "cell 7, site 74, O 172 (In3)", "note": "Its form relaxes to another structure in HSE06.", "r²SCAN": -0.17}, {"member": "cell 7, site 87, O 126 (In3Ga)", "note": "Its form lies over another that a wider search found at its site.", "LAK": 0.2, "HSE06": 0.2}, {"r²SCAN": 0.57, "LAK": 0.58, "HSE06": 0.57}, {"note": "Its form lies over another that a wider search found at its site.", "r²SCAN": -0.01, "LAK": 0.01, "HSE06": 0.0}, {"member": "cell 8, site 73, O 161 (In3Ga)", "note": "Its form lies over another that a wider search found at its site.", "r²SCAN": 0.82, "LAK": 0.83, "HSE06": 0.87}, {"note": "Its form lies over another that a wider search found at its site.", "r²SCAN": -0.13, "HSE06": -0.13}, {"member": "cell 8, site 88, O 165 (In3Ga)", "r²SCAN": 0.54, "LAK": 0.54, "HSE06": 0.57}]}, {"quantity": "the O 1s shift of the most changed O within 4 Å at charge 0, with the hole, in eV", "methods_and_checks": ["Plane-wave PAW DFT in VASP 6.6.1, with the potentials In_d, Ga_d_GW, Zn, O and H, at 450 eV, in a periodic amorphous cell of about 72 metal atoms, made self-consistent at the one k-point (¼, ¼, ¼). Each run begins with a rough one in PBEsol, which in a charged cell gives a BRMIX warning, as it starts from neutral atoms. Every run is a single point at a structure that r²SCAN relaxed in our DFT code, in a cell that a learned potential had quenched. A defect's structure is a minimum from a search about one site. It needn't be the lowest there, nor its charge the stable one. The cell has one defect for about 100 O, and a uniform background cancels any charge. Its O are matched to the perfect film's by the least movement, which also names any vacant site, and a distance from the defect is from the nearest of that site and its H. r²SCAN and LAK are meta-GGAs, and HSE06 is a screened hybrid. A shift is a core electron's binding energy, as XPS sees it, less its element's mean in the perfect cell. An initial-state shift has no hole, and is that of the depth of r²SCAN's 1s level, for the metals too. A shift with the hole comes from the cost in total energy of taking an electron from one atom's O 1s, In 3d, Ga 2p or Zn 2p shell and out of the cell, while the valence electrons relax, without spin, and the atoms and the other core electrons are held. That cost less the 1s level's depth is set against its mean over eight O, or two atoms of that metal, drawn at random from the perfect cell, and the difference is added to the initial-state shift. A defect's cell is aligned with the perfect one on the levels of the half of the atoms that lie furthest from the defect. The atoms described are any hydroxyl's O, the nearest metal to any H on metal and, where electrons are trapped, the nearby metal or pair of metals whose spheres gain most s electrons in r²SCAN. Beside an H, those must also match the metals that hold the electrons in our DFT code. If that leaves no O or no metal, the most changed one is added, which is that within 4 Å whose 1s level the defect moves most, up or down. In, Ga and Zn count as bonded to O within 2.65, 2.35 and 2.5 Å, and to H within 2.45, 2.2 and 2.25, and H to O within 1.3. An initial-state shift can have the wrong sign beside a defect: in our first 450 or so defects, r²SCAN's hole added 0.4 to 1.0 eV at a hydroxyl, and took 0.3 to 1.0 eV from a metal with trapped electrons, 0.2 ± 0.1 from a hydride's metal and 0.1 ± 0.2 from an O beside a vacancy. Beside a charged defect that was alone, with no free carriers, the shifts would be roughly 0.2 eV higher for each positive charge and lower for each negative one, which can be 100% of them, and that isn't added. The few drawn atoms leave the zero of the shifts with a hole unsure by about 0.04 eV, or 8% of a shift of 0.5 eV. In five defects' cells, a cutoff of 600 eV or four k-points moved r²SCAN's shifts by at most 0.01 eV, or 2% of their mean size. Between gases, such shifts were within about 5% of those of PySCF with all electrons, though each metal had only two or three gases. No larger cell was tried, and no second code has repeated a film. Against hydroxyls' measured O 1s shifts in eight crystalline hydroxides and oxyhydroxides, r²SCAN's were 14% (0.16 eV) off on average, mostly too small, which passes our bar of 25%. LAK's and HSE06's were 12% off. In amorphous InGaZnO₄, ZnGa₂O₄ and ZnAl₂O₄, seven separations of O 1s from a metal's line, less the same in that metal's own oxide, were 92% (0.23 eV) off in r²SCAN, which misses that bar, though the sources themselves scatter by 0.1 to 0.3 eV. The shifts of metal–metal bonds in GaSe and InSe had the right sign and were 33% too small, but are too few for a test. No shift at a vacancy or a hydride was checked."], "members": [{"member": "cell 1, site 124, O 97 (In2Ga)", "r²SCAN": -0.53, "LAK": -0.56, "HSE06": -0.58}, {"r²SCAN": -0.88, "LAK": -0.93, "HSE06": -0.94}, {"member": "cell 1, site 163, O 150 (In2Ga)", "r²SCAN": -0.3, "LAK": -0.31, "HSE06": -0.31}, {"member": "cell 1, site 78, O 151 (In2Ga)", "r²SCAN": -0.21}, {"member": "cell 2, site 102, O 110 (In2Ga)", "note": "Its form is shallow in r²SCAN, and may ionise in a larger cell.", "r²SCAN": -0.09}, {"member": "cell 2, site 105, O 101 (In2Ga)", "r²SCAN": 0.07, "LAK": 0.09, "HSE06": 0.08}, {"r²SCAN": -0.3, "LAK": -0.32, "HSE06": -0.31}, {"member": "cell 2, site 170, O 107 (Ga3)", "r²SCAN": 0.61, "LAK": 0.59, "HSE06": 0.6}, {"note": "Its form leaves a lasting rearrangement of the film.", "r²SCAN": -0.45, "LAK": -0.43, "HSE06": -0.48}, {"r²SCAN": 1.2, "LAK": 1.2, "HSE06": 1.23}, {"note": "Its form leaves a lasting rearrangement of the film.", "HSE06": -0.26}, {"member": "cell 3, site 88, O 178 (In4)", "note": "Its form leaves a lasting rearrangement of the film.", "r²SCAN": -0.25, "LAK": -0.27, "HSE06": -0.26}, {"member": "cell 4, site 108, O 153 (In3)", "r²SCAN": -0.63, "LAK": -0.65, "HSE06": -0.64}, {"member": "cell 4, site 131, O 100 (In4)", "note": "Its form relaxes to another structure in HSE06.", "LAK": -0.21, "HSE06": -0.2}, {"member": "cell 4, site 163, O 99 (In2Ga)", "r²SCAN": -0.3, "LAK": -0.31, "HSE06": -0.3}, {"member": "cell 4, site 91, O 128 (In2Ga2)", "r²SCAN": -0.03, "LAK": -0.03, "HSE06": -0.03}, {"r²SCAN": 0.98, "LAK": 0.95, "HSE06": 0.99}, {"member": "cell 5, site 125, O 132 (In2Ga)", "note": "Its form leaves a lasting rearrangement of the film.", "r²SCAN": -0.44, "LAK": -0.44, "HSE06": -0.43}, {"HSE06": -0.17}, {"member": "cell 5, site 99, O 94 (InGa2)", "r²SCAN": -0.26, "LAK": -0.28, "HSE06": -0.27}, {"member": "cell 6, site 109, O 128 (In2Ga)", "r²SCAN": -0.75, "LAK": -0.8, "HSE06": -0.79}, {"r²SCAN": -0.07, "HSE06": -0.13}, {"member": "cell 6, site 76, O 96 (In2Ga2)", "r²SCAN": 0.44, "LAK": 0.37, "HSE06": 0.44}, {"member": "cell 6, site 79, O 117 (In2Ga)", "r²SCAN": -0.1}, {"r²SCAN": 0.68, "LAK": 0.68, "HSE06": 0.68}, {"r²SCAN": -0.61, "LAK": -0.63, "HSE06": -0.64}, {"member": "cell 7, site 74, O 163 (Ga3)", "r²SCAN": 0.8, "LAK": 0.83, "HSE06": 0.8}, {"member": "cell 7, site 87, O 97 (InGa2)", "r²SCAN": 0.03, "LAK": 0.02, "HSE06": 0.03}, {"r²SCAN": 0.44, "LAK": 0.44, "HSE06": 0.45}, {"LAK": -0.29, "HSE06": -0.28}, {"member": "cell 8, site 73, O 161 (In3Ga)", "r²SCAN": 0.43, "LAK": 0.41, "HSE06": 0.43}, {"member": "cell 8, site 88, O 156 (In3)", "r²SCAN": -0.29, "LAK": -0.3, "HSE06": -0.31}]}, {"quantity": "the Ga 2p shift of a metal with a share of the trapped electrons at charge 0, with the hole, in eV", "methods_and_checks": ["Plane-wave PAW DFT in VASP 6.6.1, with the potentials In_d, Ga_d_GW, Zn, O and H, at 450 eV, in a periodic amorphous cell of about 72 metal atoms, made self-consistent at the one k-point (¼, ¼, ¼). Each run begins with a rough one in PBEsol, which in a charged cell gives a BRMIX warning, as it starts from neutral atoms. Every run is a single point at a structure that r²SCAN relaxed in our DFT code, in a cell that a learned potential had quenched. A defect's structure is a minimum from a search about one site. It needn't be the lowest there, nor its charge the stable one. The cell has one defect for about 100 O, and a uniform background cancels any charge. Its O are matched to the perfect film's by the least movement, which also names any vacant site, and a distance from the defect is from the nearest of that site and its H. r²SCAN and LAK are meta-GGAs, and HSE06 is a screened hybrid. A shift is a core electron's binding energy, as XPS sees it, less its element's mean in the perfect cell. An initial-state shift has no hole, and is that of the depth of r²SCAN's 1s level, for the metals too. A shift with the hole comes from the cost in total energy of taking an electron from one atom's O 1s, In 3d, Ga 2p or Zn 2p shell and out of the cell, while the valence electrons relax, without spin, and the atoms and the other core electrons are held. That cost less the 1s level's depth is set against its mean over eight O, or two atoms of that metal, drawn at random from the perfect cell, and the difference is added to the initial-state shift. A defect's cell is aligned with the perfect one on the levels of the half of the atoms that lie furthest from the defect. The atoms described are any hydroxyl's O, the nearest metal to any H on metal and, where electrons are trapped, the nearby metal or pair of metals whose spheres gain most s electrons in r²SCAN. Beside an H, those must also match the metals that hold the electrons in our DFT code. If that leaves no O or no metal, the most changed one is added, which is that within 4 Å whose 1s level the defect moves most, up or down. In, Ga and Zn count as bonded to O within 2.65, 2.35 and 2.5 Å, and to H within 2.45, 2.2 and 2.25, and H to O within 1.3. An initial-state shift can have the wrong sign beside a defect: in our first 450 or so defects, r²SCAN's hole added 0.4 to 1.0 eV at a hydroxyl, and took 0.3 to 1.0 eV from a metal with trapped electrons, 0.2 ± 0.1 from a hydride's metal and 0.1 ± 0.2 from an O beside a vacancy. Beside a charged defect that was alone, with no free carriers, the shifts would be roughly 0.2 eV higher for each positive charge and lower for each negative one, which can be 100% of them, and that isn't added. The few drawn atoms leave the zero of the shifts with a hole unsure by about 0.04 eV, or 8% of a shift of 0.5 eV. In five defects' cells, a cutoff of 600 eV or four k-points moved r²SCAN's shifts by at most 0.01 eV, or 2% of their mean size. Between gases, such shifts were within about 5% of those of PySCF with all electrons, though each metal had only two or three gases. No larger cell was tried, and no second code has repeated a film. Against hydroxyls' measured O 1s shifts in eight crystalline hydroxides and oxyhydroxides, r²SCAN's were 14% (0.16 eV) off on average, mostly too small, which passes our bar of 25%. LAK's and HSE06's were 12% off. In amorphous InGaZnO₄, ZnGa₂O₄ and ZnAl₂O₄, seven separations of O 1s from a metal's line, less the same in that metal's own oxide, were 92% (0.23 eV) off in r²SCAN, which misses that bar, though the sources themselves scatter by 0.1 to 0.3 eV. The shifts of metal–metal bonds in GaSe and InSe had the right sign and were 33% too small, but are too few for a test. No shift at a vacancy or a hydride was checked."], "members": [{"r²SCAN": -1.03, "LAK": -1.1, "HSE06": -1.11}, {"member": "cell 1, site 163, Ga 42 (3 O)", "r²SCAN": -0.43}, {"member": "cell 1, site 163, Ga 53 (3 O)", "r²SCAN": -0.48, "LAK": -0.51, "HSE06": -0.53}, {"member": "cell 2, site 102, Ga 38 (4 O)", "note": "Its form is shallow in r²SCAN, and may ionise in a larger cell.", "r²SCAN": -0.88, "LAK": -0.97, "HSE06": -1.0}, {"member": "cell 2, site 105, Ga 52 (3 O)", "r²SCAN": -0.37, "LAK": -0.42, "HSE06": -0.39}, {"r²SCAN": -0.57, "LAK": -0.62, "HSE06": -0.6}, {"r²SCAN": -0.39, "LAK": -0.38, "HSE06": -0.42}, {"member": "cell 2, site 170, Ga 70 (3 O)", "LAK": -0.28}, {"note": "Its form leaves a lasting rearrangement of the film.", "LAK": -0.25}, {"note": "Its form leaves a lasting rearrangement of the film.", "LAK": -0.25, "HSE06": -0.25}, {"member": "cell 3, site 149, Ga 68 (4 O)", "note": "Its form leaves a lasting rearrangement of the film.", "r²SCAN": -0.32, "LAK": -0.37, "HSE06": -0.34}, {"member": "cell 4, site 108, Ga 53 (3 O)", "r²SCAN": -0.13}, {"member": "cell 4, site 108, Ga 64 (3 O)", "r²SCAN": -0.45, "LAK": -0.51, "HSE06": -0.49}, {"member": "cell 4, site 131, Ga 51 (3 O)", "note": "Its form relaxes to another structure in HSE06.", "r²SCAN": -0.37, "LAK": -0.4, "HSE06": -0.38}, {"member": "cell 5, site 125, Ga 48 (3 O)", "note": "Its form leaves a lasting rearrangement of the film.", "r²SCAN": -0.31, "LAK": -0.35, "HSE06": -0.32}, {"r²SCAN": -0.8, "LAK": -0.82, "HSE06": -0.85}, {"member": "cell 5, site 99, Ga 43 (3 O)", "LAK": -0.48, "HSE06": -0.5}, {"member": "cell 5, site 99, Ga 67 (3 O)", "r²SCAN": -0.79, "LAK": -0.83, "HSE06": -0.84}, {"member": "cell 6, site 109, Ga 48 (3 O)", "r²SCAN": -0.6, "LAK": -0.66, "HSE06": -0.64}, {"member": "cell 6, site 109, Ga 63 (3 O)", "LAK": -0.51, "HSE06": -0.5}, {"member": "cell 6, site 76, Ga 40 (4 O)", "r²SCAN": -0.32, "LAK": -0.39, "HSE06": -0.35}, {"r²SCAN": -0.34, "LAK": -0.36, "HSE06": -0.37}, {"r²SCAN": -0.4, "LAK": -0.43, "HSE06": -0.42}, {"r²SCAN": -0.57, "LAK": -0.63, "HSE06": -0.63}, {"member": "cell 7, site 74, Ga 64 (3 O)", "r²SCAN": -0.09, "LAK": -0.1}, {"member": "cell 7, site 87, Ga 49 (3 O)"}, {"r²SCAN": -0.33, "LAK": -0.38, "HSE06": -0.35}, {"r²SCAN": -0.89, "LAK": -0.95, "HSE06": -0.97}, {"member": "cell 8, site 73, Ga 62 (3 O)", "r²SCAN": -0.43, "LAK": -0.43, "HSE06": -0.43}, {"member": "cell 8, site 88, Ga 69 (4 O)", "r²SCAN": -0.56, "LAK": -0.6, "HSE06": -0.59}]}, {"quantity": "the In 3d shift of the most changed metal within 4 Å at charge +2, with the hole, in eV", "methods_and_checks": ["Plane-wave PAW DFT in VASP 6.6.1, with the potentials In_d, Ga_d_GW, Zn, O and H, at 450 eV, in a periodic amorphous cell of about 72 metal atoms, made self-consistent at the one k-point (¼, ¼, ¼). Each run begins with a rough one in PBEsol, which in a charged cell gives a BRMIX warning, as it starts from neutral atoms. Every run is a single point at a structure that r²SCAN relaxed in our DFT code, in a cell that a learned potential had quenched. A defect's structure is a minimum from a search about one site. It needn't be the lowest there, nor its charge the stable one. The cell has one defect for about 100 O, and a uniform background cancels any charge. Its O are matched to the perfect film's by the least movement, which also names any vacant site, and a distance from the defect is from the nearest of that site and its H. r²SCAN and LAK are meta-GGAs, and HSE06 is a screened hybrid. A shift is a core electron's binding energy, as XPS sees it, less its element's mean in the perfect cell. An initial-state shift has no hole, and is that of the depth of r²SCAN's 1s level, for the metals too. A shift with the hole comes from the cost in total energy of taking an electron from one atom's O 1s, In 3d, Ga 2p or Zn 2p shell and out of the cell, while the valence electrons relax, without spin, and the atoms and the other core electrons are held. That cost less the 1s level's depth is set against its mean over eight O, or two atoms of that metal, drawn at random from the perfect cell, and the difference is added to the initial-state shift. A defect's cell is aligned with the perfect one on the levels of the half of the atoms that lie furthest from the defect. The atoms described are any hydroxyl's O, the nearest metal to any H on metal and, where electrons are trapped, the nearby metal or pair of metals whose spheres gain most s electrons in r²SCAN. Beside an H, those must also match the metals that hold the electrons in our DFT code. If that leaves no O or no metal, the most changed one is added, which is that within 4 Å whose 1s level the defect moves most, up or down. In, Ga and Zn count as bonded to O within 2.65, 2.35 and 2.5 Å, and to H within 2.45, 2.2 and 2.25, and H to O within 1.3. An initial-state shift can have the wrong sign beside a defect: in our first 450 or so defects, r²SCAN's hole added 0.4 to 1.0 eV at a hydroxyl, and took 0.3 to 1.0 eV from a metal with trapped electrons, 0.2 ± 0.1 from a hydride's metal and 0.1 ± 0.2 from an O beside a vacancy. Beside a charged defect that was alone, with no free carriers, the shifts would be roughly 0.2 eV higher for each positive charge and lower for each negative one, which can be 100% of them, and that isn't added. The few drawn atoms leave the zero of the shifts with a hole unsure by about 0.04 eV, or 8% of a shift of 0.5 eV. In five defects' cells, a cutoff of 600 eV or four k-points moved r²SCAN's shifts by at most 0.01 eV, or 2% of their mean size. Between gases, such shifts were within about 5% of those of PySCF with all electrons, though each metal had only two or three gases. No larger cell was tried, and no second code has repeated a film. Against hydroxyls' measured O 1s shifts in eight crystalline hydroxides and oxyhydroxides, r²SCAN's were 14% (0.16 eV) off on average, mostly too small, which passes our bar of 25%. LAK's and HSE06's were 12% off. In amorphous InGaZnO₄, ZnGa₂O₄ and ZnAl₂O₄, seven separations of O 1s from a metal's line, less the same in that metal's own oxide, were 92% (0.23 eV) off in r²SCAN, which misses that bar, though the sources themselves scatter by 0.1 to 0.3 eV. The shifts of metal–metal bonds in GaSe and InSe had the right sign and were 33% too small, but are too few for a test. No shift at a vacancy or a hydride was checked."], "members": [{"note": "Its form leaves a lasting rearrangement of the film.", "r²SCAN": -0.64, "LAK": -0.66, "HSE06": -0.67}, {"member": "cell 1, site 163, from a later search, In 14 (6 O)", "note": "Its form leaves a lasting rearrangement of the film. Its form lies over another that a wider search found at its site.", "r²SCAN": -0.09, "LAK": -0.09, "HSE06": -0.08}, {"member": "cell 2, site 102, In 25 (5 O)", "r²SCAN": -0.03, "LAK": -0.04, "HSE06": -0.01}, {"note": "Its form lies over another that a wider search found at its site.", "r²SCAN": 0.88, "LAK": 0.88, "HSE06": 0.96}, {"member": "cell 2, site 170, In 11 (4 O)", "note": "Its form leaves a lasting rearrangement of the film.", "r²SCAN": 0.64, "LAK": 0.63, "HSE06": 0.71}, {"note": "Its form leaves a lasting rearrangement of the film."}, {"r²SCAN": 0.66, "LAK": 0.67, "HSE06": 0.74}, {"member": "cell 3, site 149, from a later search, In 31 (6 O)", "r²SCAN": -0.01, "LAK": -0.01, "HSE06": 0.0}, {"member": "cell 3, site 88, In 34 (5 O)", "note": "Its form leaves a lasting rearrangement of the film. Its form lies over another that a wider search found at its site.", "LAK": 0.48, "HSE06": 0.5}, {"member": "cell 4, site 131, In 14 (6 O)", "note": "Its form leaves a lasting rearrangement of the film.", "r²SCAN": -0.63, "LAK": -0.66, "HSE06": -0.68}, {"member": "cell 4, site 163, In 30 (5 O)", "HSE06": 0.17}, {"member": "cell 4, site 91, In 12 (6 O)", "r²SCAN": 0.42, "HSE06": 0.43}, {"r²SCAN": 0.44, "LAK": 0.45, "HSE06": 0.5}, {"member": "cell 5, site 125, In 5 (4 O)", "note": "Its form leaves a lasting rearrangement of the film.", "r²SCAN": 0.28, "LAK": 0.25, "HSE06": 0.35}, {"r²SCAN": 0.41, "HSE06": 0.43}, {"member": "cell 5, site 99, from a later search, In 14 (5 O)", "r²SCAN": 0.62, "LAK": 0.62, "HSE06": 0.7}, {"note": "Its form leaves a lasting rearrangement of the film.", "r²SCAN": 0.21}, {"member": "cell 6, site 79, In 8 (4 O)", "r²SCAN": 0.55, "LAK": 0.53, "HSE06": 0.63}, {"LAK": 0.2}, {"r²SCAN": 0.31, "LAK": 0.31, "HSE06": 0.34}, {"member": "cell 7, site 74, In 34 (5 O)", "note": "Its form relaxes to another structure in HSE06.", "HSE06": 0.21}, {"member": "cell 7, site 87, In 4 (5 O)", "note": "Its form lies over another that a wider search found at its site.", "r²SCAN": 0.29, "LAK": 0.29, "HSE06": 0.31}, {"LAK": 0.07}, {"note": "Its form lies over another that a wider search found at its site.", "r²SCAN": 0.4, "LAK": 0.41}, {"member": "cell 8, site 73, In 12 (5 O)", "note": "Its form lies over another that a wider search found at its site.", "r²SCAN": 0.7, "LAK": 0.69, "HSE06": 0.76}, {"member": "cell 8, site 73, from a later search, In 16 (5 O)", "note": "Its form lies over another that a wider search found at its site.", "r²SCAN": 0.68, "LAK": 0.66, "HSE06": 0.73}, {"member": "cell 8, site 88, In 34 (5 O)", "r²SCAN": 0.56, "LAK": 0.56, "HSE06": 0.6}]}]}